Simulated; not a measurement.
{"formula": "Na5PbO4", "space_group": "Pmmn", "property": "orbital make-up of the electronic states", "method": {"name": "r²SCAN, with Löwdin's projections of the states", "program": "our DFT code", "known_error": "In our tests on 61 crystals, our DFT code and VASP agreed within 0.05 eV on a centre and 1 point on a share nine times in ten, but another choice of orbitals often changes a share by 10 to 60% of itself, and typically moves a centre by 0.1 eV, or by 0.3 for an early metal's d and 0.7 for a metal's p."}, "notes": ["Our DFT code projects the states on free atoms' orbitals, made orthogonal by Löwdin's method, and our own script averages over energy, so counts and shares are approximate.", "A shell's centre is the mean energy of the middle 80% of its filled states, over all its element's atoms, and its marks are the means around their 10% and 90% points. Its count includes its share of the bonds, so a formally empty shell has one too.", "What a shell has below the lowest energy that is counted, as in the 2s bands of N, O and F, is left out, so its count can be short.", "Energies are from the valence-band top, and states are counted down to −12 eV, or −17 for Pb 6s. A shell may have gaps between its marks, so its centre is a mean and needn't be a level. Weight in a distant band can pull a mark far out, and the centre too.", "The shares of the highest filled and the lowest empty state are means over any states that are degenerate with them. Those within 0.3 eV can differ, since a flatter band nearby can outweigh that state.", "The rest of the states lies in shells that aren't named, such as most elements' outer s, or in no orbital, as between the atoms. Most metals' empty p shells aren't projected on, so their neighbours' counts and shares take in part of that weight.", "These states are calculated without spin–orbit coupling, which would split Pb 6p.", "The remaining notes are on the crystal's structure and ground state.", "r²SCAN can choose the wrong magnetic order, or give one to a crystal that really has none."], "caution": "The crystal's structure or ground state is in some doubt; see the notes after the results.", "values": {"filled_shells": {"Pb 6s": {"electrons_per_atom": 1.3, "centre_eV": -7.49, "lower_mark_eV": -8.1, "upper_mark_eV": -1.8}, "Pb 6p": {"electrons_per_atom": 1.2, "centre_eV": -3.74, "lower_mark_eV": -4.1, "upper_mark_eV": -3.1}, "O 2p": {"electrons_per_atom": 5.2, "centre_eV": -2.7, "lower_mark_eV": -4.1, "upper_mark_eV": -2.0}}, "shares_within_0.3_eV_of_the_valence_band_top_percent": {"O 2p": 62, "Pb 6s": 20, "Pb 6p": 2, "the rest": 15}, "shares_within_0.3_eV_of_the_conduction_band_bottom_percent": {"O 2p": 60, "Pb 6s": 20, "Pb 6p": 2, "the rest": 19}, "shares_of_the_highest_filled_state_percent": {"O 2p": 65, "Pb 6s": 22, "Pb 6p": 2, "the rest": 11}, "shares_of_the_lowest_empty_state_percent": {"O 2p": 59, "Pb 6s": 25, "Pb 6p": 1, "the rest": 15}}, "structure": {"origin_choice": 2, "cell": {"a": 7.329, "b": 7.975, "c": 5.507}, "sites": [["Na", "2a", 0.25, 0.25, 0.2092], ["Na", "8g", 0.0088, 0.5576, 0.2546], ["Pb", "2b", 0.25, 0.75, 0.8023], ["O", "4e", 0.25, 0.4967, 0.9861], ["O", "4f", 0.5143, 0.25, 0.4339]], "relaxed_in": "r²SCAN", "starting_structure": "a calculated one from the Alexandria database"}, "ground_state": {"method": "r²SCAN", "program": "our DFT code", "energy_above_hull_meV_per_atom": 71, "magnetic_order": "antiferromagnetic"}, "notes_on_the_results": {"notes": ["The remaining notes are on the crystal's structure and ground state.", "The ground state's band edges weren't searched for again with spin–orbit coupling, so its gap with that may be too wide.", "In r²SCAN, a gap as narrow as this crystal's is often half the real one, or less.", "By the formula's charges, its Pb has a partly filled s shell, so in the real crystal those ions may split into two valences, and have no moments. In our tests the lowest forms of BaBiO₃, SrBiO₃ and BiO₂ had two Bi sites and no moments."]}, "run_times": {"this_property": ["Our DFT code, r²SCAN single point with density of states (40 atoms, 48 k-points, 280-point k-mesh for the density of states, spin-polarised): 5.4 min on 16 vCPUs (Intel Xeon)."]}}